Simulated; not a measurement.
{"formula": "CsYTe3O8", "space_group": "R-3", "property": "the gap in a hybrid made for molecules, with unscreened exchange at long range", "method": {"name": "a long-range corrected hybrid, starting from the crystal as relaxed in r²SCAN", "program": "dft", "settings": {"hybrid": "LC-wPBE"}, "run_in": "LC-ωPBE", "as_run": ["The DFT code calculated the crystal as relaxed in r²SCAN, with no atom moved, in LC-ωPBE, which has no exact exchange at short range and 100% at long range, on PBE."], "in_general": "CAM-B3LYP (Yanai et al., 2004) and LC-ωPBE (Vydrov and Scuseria, 2006) lack a crystal's screening. Spin–orbit coupling and zero-point motion are left out. Allowing for those, in our tests CAM-B3LYP's gaps were 1 to 3 eV too wide in semiconductors and main-group oxides, and LC-ωPBE's 4 to 5, reaching 5 and 7 with partly filled d shells. CAM-B3LYP was within about 1 eV in alkali halides and alkaline-earth fluorides. The DFT code gives the levels and the moments. Our own scripts find the band edges, taking levels between the k-mesh's points from a like hybrid of shorter range."}, "notes": ["The DFT code calculated the crystal as relaxed in r²SCAN, with no atom moved, in LC-ωPBE, which has no exact exchange at short range and 100% at long range, on PBE."], "values": {"band_gap_by_LC-ωPBE_in_eV": 9.79}, "structure": {"cell": {"a": 7.341, "c": 29.149}, "sites": [["Cs", "6c", 0, 0, 0.1422], ["Y", "3a", 0, 0, 0], ["Y", "3b", 0, 0, 0.5], ["Te", "18f", 0.0011, 0.4972, 0.9402], ["O", "6c", 0, 0, 0.261], ["O", "6c", 0, 0, 0.383], ["O", "18f", 0.0062, 0.2486, 0.9515], ["O", "18f", 0.0413, 0.5244, 0.1227]], "relaxed_in": "r²SCAN", "starting_structure": "a measured one from the Crystallography Open Database"}, "notes_on_the_results": {"notes": ["Band gap (LC-ωPBE): 9.79 eV, indirect, from a point near k = (0, 0.39, 0.55) to a point near k = (0.65, −0.29, 0.49). The least direct gap is 9.86 eV, at a point near k = (0.48, −0.19, 0.17). r²SCAN's own gap is 3.85 eV, and its least direct gap is 3.90 eV. Here k is in the reciprocal axes of the conventional cell."]}, "run_times": {"this_calculation": ["LC-ωPBE single point (26 atoms, 16 k-points): 94 s on 16 vCPUs (Intel Xeon).", "The DFT code, double-range-separated hybrid single point with band energies (26 atoms, 16 k-points, bands at 5 k-points): 96 s on 16 vCPUs (AMD EPYC).", "Together these used 51 vCPU-minutes."]}}